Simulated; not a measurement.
{"material": "amorphous Ge₁₆Ag₁₃Te₇₁", "nominal_atomic_percent": {"Ag": 13.0, "Ge": 16.0, "Te": 71.0}, "how_its_cells_were_made": "The learned potential PET-MAD-S 1.6 cooled 6 melts of about 100 atoms (starting temperature 900 to 1000 K) at 6.9 to 7.6 K/ps, under 1 GPa and with its pressure corrected to DFT's, to 45% of their starting temperature, and then to 300 K in a few ps. VASP, in r²SCAN+rVV10 without spin, then relaxed each glass's atoms and volume at 0 K. The melts were cooled under a load, which was chosen to bring six trial glasses near their measured densities. So fast a quench leaves more disorder than a real glass has, and the composition may really crystallise or unmix.", "cell": "Number 1 of 6. One cell's values scatter about the glass's.", "atoms_in_the_cell": {"Ag": 12, "Ge": 16, "Te": 69}, "structure": {"method": "A learned potential's quench, last relaxed in r²SCAN+rVV10 by our DFT code.", "cubic_cell_side_angstrom": 14.453, "positions_angstrom": {"Ag": [[1.27, 9.98, 3.66], [11.48, 0.69, 11.13], [8.29, 1.14, 2.91], [14.17, 10.87, 7.95], [2.09, 9.85, 0.91], [3.02, 11.84, 11.87], [8.12, 7.51, 0.03], [0.66, 2.7, 13.7], [0.88, 2.1, 8.41], [13.46, 6.76, 12.01], [7.57, 13.27, 13.35], [7.62, 7.36, 8.69]], "Ge": [[5.11, 10.79, 10.46], [12.73, 8.51, 1.68], [6.29, 2.34, 11.95], [4.31, 9.33, 6.89], [2.71, 5.54, 5.18], [6.4, 9.07, 13.38], [12.87, 13.06, 3.09], [2.74, 5.84, 0.14], [12.92, 14.23, 0.8], [5.05, 1.6, 9.93], [10.2, 0.28, 6.36], [9.91, 4.5, 3.46], [10.09, 4.19, 12.13], [10.83, 9.54, 9.37], [6.52, 13.34, 5.25], [2.51, 7.61, 12.59]], "Te": [[13.96, 10.88, 1.51], [4.79, 8.17, 11.4], [11.06, 6.04, 10.36], [4.72, 1.94, 13.93], [5.71, 6.02, 0.46], [1.3, 9.88, 12.72], [2.49, 7.56, 2.57], [4.65, 13.19, 13.65], [4.86, 6.81, 6.49], [0.88, 14.17, 3.83], [9.67, 1.62, 0.34], [0.76, 14.38, 13.92], [8.68, 3.09, 9.16], [2.85, 3.48, 7.03], [13.55, 3.96, 9.44], [4.69, 4.0, 3.41], [13.78, 8.38, 4.97], [9.44, 10.16, 0.3], [1.32, 5.96, 10.79], [5.39, 5.77, 9.52], [12.5, 11.18, 12.03], [12.79, 3.0, 11.98], [8.85, 7.02, 3.81], [5.54, 14.22, 2.96], [12.23, 10.61, 5.98], [6.25, 13.86, 9.14], [5.62, 3.34, 7.95], [9.93, 13.32, 2.95], [6.96, 4.86, 11.89], [4.49, 10.52, 4.52], [9.22, 8.16, 10.98], [13.72, 6.04, 2.72], [4.86, 10.54, 0.51], [11.19, 13.49, 13.39], [2.65, 13.68, 1.52], [7.79, 12.19, 1.41], [2.85, 3.95, 12.34], [1.33, 12.01, 5.53], [14.43, 5.38, 0.08], [2.52, 1.21, 10.49], [2.46, 3.45, 1.72], [11.76, 8.19, 13.64], [11.71, 1.19, 4.42], [13.65, 0.23, 7.26], [7.23, 10.79, 4.82], [0.45, 6.69, 6.98], [10.34, 5.87, 0.0], [13.31, 9.09, 10.03], [4.21, 1.66, 4.9], [2.23, 13.01, 9.51], [10.36, 8.71, 6.94], [7.52, 10.9, 11.73], [4.49, 13.3, 6.96], [6.47, 9.99, 8.27], [10.65, 12.16, 9.75], [12.19, 2.35, 1.22], [5.27, 7.76, 2.63], [7.85, 4.67, 5.31], [0.5, 3.62, 4.02], [8.32, 0.74, 11.56], [11.29, 1.59, 8.35], [7.83, 1.2, 5.73], [13.18, 4.6, 6.16], [8.03, 3.6, 1.62], [10.41, 9.41, 2.79], [9.62, 12.27, 6.95], [9.44, 5.36, 7.67], [2.11, 9.43, 8.2], [13.88, 13.1, 9.67]]}}, "density": {"method": "The volume that VASP's r²SCAN+rVV10 gave after the learned potential's quench.", "known_error": "It was about 4% under the measured density in 32 chalcogenide glasses and films.", "g_per_cm3": 6.19}, "thermal_conductivity": {"method": "Calculated by the harmonic theory of Allen and Feldman, in r²SCAN+rVV10 without spin, by our plane-wave PAW DFT code. That relaxed the cell's atoms again at its volume, to 0.003 eV/Å, and found its force constants by perturbation theory, at 420 eV and Γ. They were interpolated to 4×4×4 wavevectors. The long-ranged forces of the Born charges are left out in this cell, where the filled and empty levels at that k-point, which may be a defect's, lie within 0.5 eV, and the levels there are smeared by 0.05 eV. A mode's diffusivity sums its couplings to the others by the heat flux, and we gave that sum's delta function a Gaussian's standard deviation of 0.29 meV, which is four spacings of the lower half of the modes. The modes have Bose–Einstein statistics, and the structure is frozen at every temperature. Anharmonicity, the long free paths of sound waves, any electrons' heat and a film's interfaces are left out.", "known_error": "It usually reads low, and it failed its check on changes. For about 35 chalcogenide glasses and films at room temperature, it gave a median of about 0.75 of the measured value, and 0.6 to 1.15 for eight in ten. Most bulk selenides read about 0.7, as did Ge₂Sb₂Te₅, the best-measured film, while one laboratory's films and two Te-rich glasses mostly read high. It followed the changes among bulk Ge–Ga–Se glasses, but among like tellurides it did worse than assuming none. Other temperatures are unchecked, and many such glasses soften or crystallise below 600 K.", "at_300_k_w_per_m_k": 0.158, "along_x_y_and_z_at_300_k_w_per_m_k": [0.15, 0.162, 0.162], "by_temperature_w_per_m_k": {"100 K": 0.149, "150 K": 0.154, "200 K": 0.156, "250 K": 0.157, "300 K": 0.158, "400 K": 0.159, "500 K": 0.159, "600 K": 0.159}}, "run_times": ["r²SCAN+rVV10 relaxation, perturbation theory and Allen–Feldman sums in our DFT code (97 atoms): 3,275 s on 16 vCPUs (AMD EPYC)."]}